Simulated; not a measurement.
{"formula": "LaAsO3", "space_group": "P2_1/m", "property": "orbital make-up of the electronic states", "method": {"name": "r²SCAN, with Löwdin's projections of the states", "program": "our DFT code", "known_error": "In our tests on 61 crystals, our DFT code and VASP agreed within 0.05 eV on a centre and 1 point on a share nine times in ten, but another choice of orbitals often changes a share by 10 to 60% of itself, and typically moves a centre by 0.1 eV, or by 0.3 for an early metal's d and 0.7 for a metal's p."}, "notes": ["Our DFT code projects the states on free atoms' orbitals, made orthogonal by Löwdin's method, and our own script averages over energy, so counts and shares are approximate.", "A shell's centre is the mean energy of the middle 80% of its filled states, over all its element's atoms, and its marks are the means around their 10% and 90% points. Its count includes its share of the bonds, so a formally empty shell has one too.", "What a shell has below the lowest energy that is counted, as in the 2s bands of N, O and F, is left out, so its count can be short.", "Energies are from the valence-band top, and states are counted down to −12 eV, or −17 for As 4s. A shell may have gaps between its marks, so its centre is a mean and needn't be a level. Weight in a distant band can pull a mark far out, and the centre too.", "The shares of the highest filled and the lowest empty state are means over any states that are degenerate with them. Those within 0.3 eV can differ, since a flatter band nearby can outweigh that state.", "The rest of the states lies in shells that aren't named, such as most elements' outer s, or in no orbital, as between the atoms. Most metals' empty p shells aren't projected on, so their neighbours' counts and shares take in part of that weight.", "The d shell of La is wide enough to take in part of the neighbours' states, so its weight in the filled states can be too high.", "The f shell of La is empty in the free atom, so its count is mixed in from other states, and its weight in the filled states depends much on the projection.", "r²SCAN puts the empty f levels of La too low, so their share of the lowest empty states can be too high.", "The remaining notes are on the crystal's structure and ground state.", "The gap in r²SCAN is typically 20 to 30% too narrow, by our tests."], "structure": {"cell": {"a": 4.443, "b": 5.321, "c": 6.231, "beta": 105.59}, "sites": [["La", "2e", 0.1629, 0.25, 0.2966], ["As", "2e", 0.4224, 0.25, 0.8533], ["O", "2e", 0.8272, 0.25, 0.8799], ["O", "4f", 0.3072, 0.0031, 0.6581]], "relaxed_in": "r²SCAN", "starting_structure": "a calculated one from the Materials Project"}, "values": {"filled_shells": {"La 5d": {"electrons_per_atom": 1.1, "centre_eV": -3.45, "lower_mark_eV": -6.1, "upper_mark_eV": -1.2}, "La 4f": {"electrons_per_atom": 0.2, "centre_eV": -2.45, "lower_mark_eV": -5.0, "upper_mark_eV": -0.9}, "As 4s": {"electrons_per_atom": 1.2, "centre_eV": -7.41, "lower_mark_eV": -9.9, "upper_mark_eV": -0.6}, "As 4p": {"electrons_per_atom": 1.7, "centre_eV": -4.16, "lower_mark_eV": -5.9, "upper_mark_eV": -0.6}, "O 2p": {"electrons_per_atom": 4.9, "centre_eV": -3.03, "lower_mark_eV": -5.9, "upper_mark_eV": -1.3}}, "shares_within_0.3_eV_of_the_valence_band_top_percent": {"O 2p": 56, "As 4p": 21, "As 4s": 13, "La 5d": 5, "La 4f": 1, "the rest": 4}, "shares_within_0.3_eV_of_the_conduction_band_bottom_percent": {"As 4p": 36, "La 4f": 18, "O 2p": 17, "La 5d": 16, "the rest": 13}, "shares_of_the_highest_filled_state_percent": {"O 2p": 62, "As 4p": 19, "As 4s": 13, "La 5d": 2, "the rest": 3}, "shares_of_the_lowest_empty_state_percent": {"As 4p": 37, "La 5d": 23, "O 2p": 14, "La 4f": 11, "the rest": 15}}, "ground_state": {"method": "r²SCAN", "program": "our DFT code", "energy_above_hull_meV_per_atom": 0, "magnetic_order": "none"}, "run_times": {"this_property": ["Our DFT code, r²SCAN single point with density of states (10 atoms, 120 k-points, 1,287-point k-mesh for the density of states): 13 s on 16 vCPUs (AMD EPYC)."]}}